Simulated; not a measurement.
{"series": "Cl on the dangling bonds in a stack of SiO₂ on strained Si₀.₅Ge₀.₅(001)", "what_changes": "the site", "about": "These values are gathered from the members' own records, and the series may have further members that aren't given here. A pair of members is compared in the methods that have both. The methods disagree on it if two put it in opposite orders, each by more than any stated margin, and it's otherwise too close to tell if one is within that margin. Signs are counted likewise. A percentage is null where the mean size is within the margin. Agreement between methods doesn't show that they're right.", "quantities": [{"quantity": "the binding energy against the free atoms or radicals, in eV, with the Fermi level at mid-gap in Si₀.₅Ge₀.₅", "methods_and_checks": ["Plane-wave PAW DFT, with waves that fade out about a cutoff of 510 eV and end at 561, the one k-point (¼, ¼, ¼) and 0.01 eV of Gaussian smearing. The meta-GGA r²SCAN and the screened hybrid HSE06 each relaxed all the atoms, at a fixed lattice. The learned potential PET-MAD proposed the forms. Each defect is in its lowest held charge, and a group such as OH is whole unless a note says otherwise. A layer's band edges are calculated apart, in the same functional on a k-mesh, and lined up by the potential at its inner atoms. They are the bulk material's, and lack a thin layer's confinement, though a monolayer's are those of the lone sheet. A crystal's have r²SCAN's shift from spin–orbit coupling, which nothing else has, and a glass's lie in the tails of its bands. Against 10 measured activation energies of H₂'s reaction with dangling bonds and of the H's loss, with zero-point terms, HSE06 was 0.35 eV off on average (16% of their size). That missed our marks, but beat predicting no change between like cases. The others' mean misses were: HISS 0.36 eV (17%), r²SCAN 0.39 eV (18%). At the Si and Ge of a channel, its barriers counted from H₂ in the gas were on average 0.33 eV too low (21%), and its energies to free an H atom 0.48 eV too high (18%). Some of the measured barriers count from H₂ dissolved in the oxide, which could move that first error by 0.1 eV (6%) either way. Those are all in Si, SiGe, SiC or SiO₂, and no other material's, passivant's or step's energy was checked. r²SCAN's anharmonic X–H stretches were on average 2.6% from 12 measured ones, some of them on free surfaces. That failed our check, as it did no better between like cases than predicting no change. Against 10 measured levels of dangling bonds at Si and SiC under SiO₂, HSE06 was 0.58 eV off on average (28% of the gap). That failed our check, as it did no better between like cases than predicting no change. On Si its +1/0 levels were on average 0.31 eV too low (28%), and its 0/−1 levels 0.13 eV too high (12%). On SiC those of a C adatom over a second-layer C, which may not be the measured centre, were 2.01 eV too high (62%). Against 46 measured levels of main-group defects in bulk crystals, placed in the middle of such stacks' channels, HSE06 gave a value for 43, and was 0.13 eV off on average (7% of the gap). That missed our marks, but beat predicting no change between like cases. Against 24 measured levels of transition metals placed likewise, HSE06 was 0.18 eV off on average (13% of the gap). That passed our check. Against 9 measured levels in insulators, which are less surely assigned, HSE06 gave a value for 7, and was 0.54 eV off on average (8% of the insulator's calculated gap), mostly too low. That missed our marks, but beat predicting no change between like cases. Against 36 measured valence offsets at insulators, HSE06 was 0.73 eV off on average (36% of their size), mostly too low. That missed our marks, but beat predicting no change between like cases. HSE06's isotropic hyperfine couplings were a median of 22% from 9 measured ones. That missed our marks, but beat predicting no change between like cases. For SiO₂ on strained Si₀.₅Ge₀.₅(001), the HSE06 barrier for electrons from Si₀.₅Ge₀.₅ into amorphous SiO₂, as a mean over its interfaces, is 0.70 eV (23%) under one laboratory's measurement. On SiO₂ on strained Si₀.₅Ge₀.₅(001): The disorder of so small a cell leaves a built-in field of about 0.5 V/nm in the film, in HSE06, which shifts its levels with depth."], "members": [{"member": "a dangling bond on Si, backed by one Ge, one O and one Si, at H111, 0.7 Å into the Si₀.₅Ge₀.₅ from interface 2, strained Si₀.₅Ge₀.₅(001) under SiO₂", "note": "The stack was built round an H atom at this site, so a larger passivant may have less room than one that was there as the insulator grew.", "HSE06": 2.63, "HISS": 2.65, "r²SCAN": 2.83}, {"member": "a dangling bond on Si, backed by three O, at H113, 3.2 Å into the amorphous SiO₂ from interface 2, strained Si₀.₅Ge₀.₅(001) under SiO₂", "note": "The stack was built round an H atom at this site, so a larger passivant may have less room than one that was there as the insulator grew.", "HSE06": 4.93, "HISS": 4.96, "r²SCAN": 5.01}, {"member": "a dangling bond on Si, backed by two Si and one Ge (a centre of the Pb family), at H106, 0.9 Å into the Si₀.₅Ge₀.₅ from interface 1, strained Si₀.₅Ge₀.₅(001) under SiO₂", "note": "At mid-gap HSE06 has the charge −1 when bare, and 0 with the passivant. The stack was built round an H atom at this site, so a larger passivant may have less room than one that was there as the insulator grew.", "HSE06": 3.74, "HISS": 3.86, "r²SCAN": 3.84}, {"member": "a dangling bond on Si, backed by two Si and one Ge, at H110, 0.8 Å into the Si₀.₅Ge₀.₅ from interface 2, strained Si₀.₅Ge₀.₅(001) under SiO₂", "note": "The stack was built round an H atom at this site, so a larger passivant may have less room than one that was there as the insulator grew.", "HSE06": 3.29, "HISS": 3.36, "r²SCAN": 3.44}], "agreement": {"margin": 0.05, "all methods": {"on_each_member's_sign": {"agree": 4, "disagree": 0}, "on_each_pair's_order": {"agree": 6, "disagree": 0}}, "HISS against HSE06": {"on_each_member's_sign": {"agree": 4, "disagree": 0}, "on_each_pair's_order": {"agree": 6, "disagree": 0}, "mean_difference": 0.06, "mean_absolute_difference_as_percent_of_the_mean_size": 1.6, "mean_absolute_difference_in_changes_between_members_as_percent_of_their_mean_size": 4.6}, "r²SCAN against HSE06": {"on_each_member's_sign": {"agree": 4, "disagree": 0}, "on_each_pair's_order": {"agree": 6, "disagree": 0}, "mean_difference": 0.132, "mean_absolute_difference_as_percent_of_the_mean_size": 3.6, "mean_absolute_difference_in_changes_between_members_as_percent_of_their_mean_size": 5.6}}}, {"quantity": "the energy that passivation takes up, in eV, with atoms exchanged with their elements and the Fermi level at mid-gap in Si₀.₅Ge₀.₅", "methods_and_checks": ["Plane-wave PAW DFT, with waves that fade out about a cutoff of 510 eV and end at 561, the one k-point (¼, ¼, ¼) and 0.01 eV of Gaussian smearing. The meta-GGA r²SCAN and the screened hybrid HSE06 each relaxed all the atoms, at a fixed lattice. The learned potential PET-MAD proposed the forms. Each defect is in its lowest held charge, and a group such as OH is whole unless a note says otherwise. A layer's band edges are calculated apart, in the same functional on a k-mesh, and lined up by the potential at its inner atoms. They are the bulk material's, and lack a thin layer's confinement, though a monolayer's are those of the lone sheet. A crystal's have r²SCAN's shift from spin–orbit coupling, which nothing else has, and a glass's lie in the tails of its bands. Against 10 measured activation energies of H₂'s reaction with dangling bonds and of the H's loss, with zero-point terms, HSE06 was 0.35 eV off on average (16% of their size). That missed our marks, but beat predicting no change between like cases. The others' mean misses were: HISS 0.36 eV (17%), r²SCAN 0.39 eV (18%). At the Si and Ge of a channel, its barriers counted from H₂ in the gas were on average 0.33 eV too low (21%), and its energies to free an H atom 0.48 eV too high (18%). Some of the measured barriers count from H₂ dissolved in the oxide, which could move that first error by 0.1 eV (6%) either way. Those are all in Si, SiGe, SiC or SiO₂, and no other material's, passivant's or step's energy was checked. r²SCAN's anharmonic X–H stretches were on average 2.6% from 12 measured ones, some of them on free surfaces. That failed our check, as it did no better between like cases than predicting no change. Against 10 measured levels of dangling bonds at Si and SiC under SiO₂, HSE06 was 0.58 eV off on average (28% of the gap). That failed our check, as it did no better between like cases than predicting no change. On Si its +1/0 levels were on average 0.31 eV too low (28%), and its 0/−1 levels 0.13 eV too high (12%). On SiC those of a C adatom over a second-layer C, which may not be the measured centre, were 2.01 eV too high (62%). Against 46 measured levels of main-group defects in bulk crystals, placed in the middle of such stacks' channels, HSE06 gave a value for 43, and was 0.13 eV off on average (7% of the gap). That missed our marks, but beat predicting no change between like cases. Against 24 measured levels of transition metals placed likewise, HSE06 was 0.18 eV off on average (13% of the gap). That passed our check. Against 9 measured levels in insulators, which are less surely assigned, HSE06 gave a value for 7, and was 0.54 eV off on average (8% of the insulator's calculated gap), mostly too low. That missed our marks, but beat predicting no change between like cases. Against 36 measured valence offsets at insulators, HSE06 was 0.73 eV off on average (36% of their size), mostly too low. That missed our marks, but beat predicting no change between like cases. HSE06's isotropic hyperfine couplings were a median of 22% from 9 measured ones. That missed our marks, but beat predicting no change between like cases. For SiO₂ on strained Si₀.₅Ge₀.₅(001), the HSE06 barrier for electrons from Si₀.₅Ge₀.₅ into amorphous SiO₂, as a mean over its interfaces, is 0.70 eV (23%) under one laboratory's measurement. On SiO₂ on strained Si₀.₅Ge₀.₅(001): The disorder of so small a cell leaves a built-in field of about 0.5 V/nm in the film, in HSE06, which shifts its levels with depth."], "members": [{"member": "a dangling bond on Si, backed by one Ge, one O and one Si, at H111, 0.7 Å into the Si₀.₅Ge₀.₅ from interface 2, strained Si₀.₅Ge₀.₅(001) under SiO₂", "note": "The stack was built round an H atom at this site, so a larger passivant may have less room than one that was there as the insulator grew.", "HSE06": -1.33, "HISS": -1.44, "r²SCAN": -1.54}, {"member": "a dangling bond on Si, backed by three O, at H113, 3.2 Å into the amorphous SiO₂ from interface 2, strained Si₀.₅Ge₀.₅(001) under SiO₂", "note": "The stack was built round an H atom at this site, so a larger passivant may have less room than one that was there as the insulator grew.", "HSE06": -3.62, "HISS": -3.75, "r²SCAN": -3.71}, {"member": "a dangling bond on Si, backed by two Si and one Ge (a centre of the Pb family), at H106, 0.9 Å into the Si₀.₅Ge₀.₅ from interface 1, strained Si₀.₅Ge₀.₅(001) under SiO₂", "note": "At mid-gap HSE06 has the charge −1 when bare, and 0 with the passivant. The stack was built round an H atom at this site, so a larger passivant may have less room than one that was there as the insulator grew.", "HSE06": -2.43, "HISS": -2.65, "r²SCAN": -2.54}, {"member": "a dangling bond on Si, backed by two Si and one Ge, at H110, 0.8 Å into the Si₀.₅Ge₀.₅ from interface 2, strained Si₀.₅Ge₀.₅(001) under SiO₂", "note": "The stack was built round an H atom at this site, so a larger passivant may have less room than one that was there as the insulator grew.", "HSE06": -1.98, "HISS": -2.15, "r²SCAN": -2.15}], "agreement": {"margin": 0.05, "all methods": {"on_each_member's_sign": {"agree": 4, "disagree": 0}, "on_each_pair's_order": {"agree": 6, "disagree": 0}}, "HISS against HSE06": {"on_each_member's_sign": {"agree": 4, "disagree": 0}, "on_each_pair's_order": {"agree": 6, "disagree": 0}, "mean_difference": -0.157, "mean_absolute_difference_as_percent_of_the_mean_size": 6.7, "mean_absolute_difference_in_changes_between_members_as_percent_of_their_mean_size": 5.1}, "r²SCAN against HSE06": {"on_each_member's_sign": {"agree": 4, "disagree": 0}, "on_each_pair's_order": {"agree": 6, "disagree": 0}, "mean_difference": -0.145, "mean_absolute_difference_as_percent_of_the_mean_size": 6.2, "mean_absolute_difference_in_changes_between_members_as_percent_of_their_mean_size": 5.7}}}]}